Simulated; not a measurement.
{"formula": "Zr2TiCo3", "space_group": "Imma", "property": "plasma frequency and Fermi velocity", "method": {"name": "r²SCAN", "program": "The DFT code and BoltzTraP2 26.3.1", "known_error": "In our tests on 28 metals, its plasma frequencies missed the measured ones by 13% in the median and were mostly too high, most of all in the magnets Fe and FeSn, at 1.7 and 2.6 times the measured."}, "notes": ["The sums over the Fermi surface are at 300 K, without spin–orbit coupling. The plasma frequency is Drude's, unscreened. All electrons are taken to have one mean free path λ, which isn't calculated. Correlations that make electrons heavier are left out.", "These are the figures of the magnetic order that is given, and can change much with that order.", "The remaining notes are on the crystal's structure and ground state.", "r²SCAN puts the magnetic metals Cr, Fe and Co too low in energy beside many of their compounds, so one that has been made can seem unstable, most of all where that element is among its competing phases.", "r²SCAN can give a metal moments that are too large, or that the real one lacks, and can choose the wrong order."], "caution": "Some of these results are doubtful; see the notes after them.", "values": {"plasma_frequency_eV": 3.85, "rms_fermi_velocity_1e5_m_per_s": 3.99, "resistivity_times_mean_free_path_1e-16_ohm_m2": 14.4, "lowest_plasma_frequency_eV": 3.74, "highest_plasma_frequency_eV": 3.95, "resistivity_times_mean_free_path_along_best_axis_1e-16_ohm_m2": 14.0, "resistivity_times_mean_free_path_along_worst_axis_1e-16_ohm_m2": 15.1, "spin_polarisation_of_current_percent": 24}, "structure": {"cell": {"a": 4.421, "b": 6.302, "c": 13.342}, "sites": [["Zr", "4e", 0, 0.25, 0.1661], ["Zr", "4e", 0, 0.25, 0.5038], ["Ti", "4e", 0, 0.25, 0.8299], ["Co", "4a", 0, 0, 0], ["Co", "8h", 0, 0.016, 0.6716]], "relaxed_in": "r²SCAN", "starting_structure": "a calculated one from the Alexandria database"}, "ground_state": {"method": "r²SCAN", "program": "dft", "energy_above_hull_meV_per_atom": 32, "magnetic_order": "ferromagnetic"}, "notes_on_the_results": {"notes": ["The plasma frequency is 3.95 eV along b, 3.85 along a and 3.74 along c, with a root mean square of 3.85.", "The resistivity times λ is 14.0 × 10⁻¹⁶ Ω m² along b, 14.2 along a and 15.1 along c, with a harmonic mean of 14.4.", "The mean plasma frequency is 3.03 eV for the majority spin and 2.37 eV for the minority spin, which add in squares. In these sums the two spins have 0.43 and 0.12 states per eV and atom, with root-mean-square velocities of 3.55 and 5.31 × 10⁵ m/s. With one relaxation time, the current's spin polarisation is 24%, in favour of the majority spin.", "A check of the slopes at some points suggests that the interpolation makes the plasma frequency about 5% too low."]}, "run_times": {"this_property": ["r²SCAN single point with band energies, 43 runs (12 atoms, 512 k-points, spin-polarised): from 21 s (bands at 77 k-points) to 1.9 min (bands at 426 k-points) on 16 vCPUs, summing to 37 min.", "BoltzTraP2, band interpolation and Boltzmann transport, 4 runs (12 atoms, 18 bands): from 7 s (77 irreducible k-points) to 17 s (1,178 irreducible k-points) on 4 vCPUs (Intel Xeon), summing to 39 s.", "BoltzTraP2, band interpolation and Boltzmann transport, 2 runs (12 atoms, 18 bands): 38 s (3,306 irreducible k-points) and 6.0 min (9,786 irreducible k-points) on 32 vCPUs (Intel Xeon).", "Together these used 13 vCPU-hours."]}}